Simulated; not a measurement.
{"formula": "Sr3Y3MgSe8", "space_group": "R-3m", "property": "electric field gradients and quadrupole couplings", "method": {"name": "r²SCAN+rVV10", "program": "dft", "known_error": "In our tests on 74 crystals, 83 quadrupole couplings of various elements lay typically 10% from the measured ones, and within 25% four times in five, though small ones can be far off."}, "notes": ["The gradients are for atoms at rest. Vzz is the tensor's principal value of largest size. A coupling is the size of eQVzz/h, for the isotope's tabulated quadrupole moment Q (Stone, IAEA, INDC(NDS)-0833, 2021). A site's number counts its element's sites in the structure's order."], "caution": "Some of these results are doubtful; see the notes after them.", "values": {"sites": {"Sr": {"Vzz_1e21_V_per_m2": -2.27, "asymmetry": 0.66, "isotope": "87Sr", "quadrupole_coupling_size_MHz": 16.8, "highest_NQR_line_MHz": 2.7}, "Y": {"Vzz_1e21_V_per_m2": 2.53, "asymmetry": 0.57}, "Mg": {"Vzz_1e21_V_per_m2": 0.03}, "Se1": {"Vzz_1e21_V_per_m2": 0.75, "asymmetry": 0.0}, "Se2": {"Vzz_1e21_V_per_m2": -1.68, "asymmetry": 0.56}}}, "structure": {"cell": {"a": 8.249, "c": 21.142}, "sites": [["Sr", "9d", 0.5, 0, 0.5], ["Y", "9e", 0.5, 0, 0], ["Mg", "3a", 0, 0, 0], ["Se", "6c", 0, 0, 0.2563], ["Se", "18h", 0.1638, 0.8362, 0.074]], "relaxed_in": "r²SCAN+rVV10", "starting_structure": "a calculated one from the Alexandria database"}, "ground_state": {"method": "r²SCAN+rVV10", "program": "dft", "energy_above_hull_meV_per_atom": 48, "magnetic_order": "none"}, "notes_on_the_results": {"notes": ["At Sr, Y, Se1 and Se2, a coarser mesh of k-points may change the gradient by up to a quarter, or by 0.04 × 10²¹ V/m² where it is small.", "At Mg the asymmetry comes out as 0.00, with Vzz along c, and 25Mg's coupling and highest NQR line as 0.129 and 0.039 MHz. Only Vzz is given as a value, and it shows only that the gradient is near zero, since in a metal so small a one may be mostly the k-mesh's noise.", "The remaining notes are on the crystal's structure and ground state.", "The ground state's Fermi level lies about 0.5 eV above a gap of about 1.7 eV, with 1 electron between them for every 15 atoms."]}, "run_times": {"this_property": ["r²SCAN+rVV10 single point with electric field gradients, 2 runs (15 atoms): 19 s (6×6×6 k-mesh) and 24 s (448 k-points) on 16 vCPUs (Intel Xeon)."]}}